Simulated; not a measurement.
{"material": "amorphous Cu₅₆B₂₂P₂₂", "nominal_atomic_percent": {"B": 22.0, "Cu": 56.0, "P": 22.0}, "how_its_cells_were_made": "The learned potential PET-MAD-S 1.6 cooled 6 melts of about 100 atoms (starting temperature 1900 to 2200 K) at 53 to 61 K/ps, with its pressure corrected to DFT's, to 45% of their starting temperature, and then to 300 K in a few ps. VASP, in r²SCAN at one k-point, without spin, then relaxed each glass's atoms and volume at 0 K. So fast a quench leaves more disorder than a real glass has, and the composition may really crystallise or unmix.", "cell": "Number 1 of 5. One cell's values scatter about the glass's.", "atoms_in_the_cell": {"B": 22, "Cu": 56, "P": 22}, "structure": {"method": "A learned potential's quench, relaxed in r²SCAN by VASP.", "cubic_cell_side_angstrom": 10.81, "positions_angstrom": {"B": [[1.11, 10.26, 8.97], [3.45, 6.53, 10.46], [9.78, 7.36, 9.2], [6.42, 4.55, 1.3], [6.31, 7.77, 6.96], [0.43, 8.82, 1.41], [2.22, 5.67, 0.24], [8.27, 6.67, 9.02], [1.14, 7.82, 2.58], [6.75, 6.86, 8.37], [6.59, 10.25, 10.27], [0.75, 1.03, 9.26], [7.81, 2.19, 7.21], [10.48, 3.71, 7.99], [0.82, 2.54, 8.52], [1.0, 6.97, 3.98], [1.44, 4.34, 0.82], [5.03, 7.23, 7.9], [1.28, 9.18, 7.69], [8.78, 3.52, 7.7], [5.2, 8.77, 2.01], [3.9, 7.32, 9.09]], "Cu": [[2.75, 8.28, 4.33], [1.77, 1.06, 2.28], [3.14, 4.27, 5.96], [1.05, 3.07, 6.46], [9.45, 5.03, 9.39], [7.29, 2.62, 9.2], [0.58, 3.32, 2.36], [10.24, 7.11, 5.53], [2.65, 1.21, 6.55], [0.19, 9.14, 3.78], [2.18, 7.91, 0.79], [1.66, 6.85, 9.29], [8.86, 7.52, 3.42], [2.95, 1.06, 9.17], [0.97, 5.51, 7.22], [5.93, 0.03, 2.66], [3.45, 3.93, 10.33], [3.46, 9.85, 2.25], [6.8, 7.31, 4.95], [3.81, 1.13, 0.73], [10.02, 10.57, 10.08], [7.27, 2.52, 0.86], [4.18, 5.81, 4.13], [1.46, 2.3, 0.07], [2.23, 2.43, 4.33], [8.84, 0.7, 1.38], [9.5, 1.67, 8.56], [8.43, 5.2, 1.96], [0.95, 4.48, 9.58], [4.69, 2.48, 6.81], [4.26, 6.73, 1.71], [2.89, 9.2, 9.18], [0.33, 0.32, 7.26], [9.78, 4.56, 6.04], [7.43, 3.97, 6.03], [5.07, 5.64, 9.3], [1.62, 10.47, 0.17], [4.61, 10.73, 7.51], [10.38, 5.34, 3.69], [4.68, 8.48, 5.96], [1.5, 5.83, 2.25], [5.64, 5.68, 6.63], [7.21, 6.04, 10.76], [6.83, 3.85, 3.3], [4.4, 8.57, 0.1], [6.79, 9.67, 6.43], [7.23, 4.83, 8.43], [9.91, 1.24, 3.53], [8.42, 7.88, 7.28], [5.72, 1.84, 4.48], [3.05, 3.19, 1.94], [7.8, 0.34, 4.79], [2.93, 7.25, 7.17], [5.93, 8.9, 8.8], [9.47, 1.99, 5.97], [2.35, 10.71, 4.41]], "P": [[3.88, 1.22, 3.15], [7.99, 0.71, 10.09], [10.18, 10.62, 5.35], [8.71, 9.0, 5.24], [0.06, 3.15, 4.46], [7.58, 1.69, 2.96], [0.03, 10.68, 1.78], [6.44, 1.06, 6.6], [5.29, 4.06, 5.12], [8.25, 7.65, 1.24], [6.78, 9.27, 1.13], [9.9, 8.4, 0.01], [2.72, 9.7, 6.4], [2.14, 6.2, 5.28], [2.84, 3.18, 8.07], [4.77, 4.59, 2.27], [8.24, 5.5, 4.42], [4.77, 10.67, 9.86], [0.13, 7.61, 7.67], [5.01, 7.94, 3.66], [10.17, 4.13, 0.64], [5.83, 3.85, 10.41]]}}, "density": {"method": "The volume that VASP's r²SCAN gave after the learned potential's quench.", "known_error": "Against 31 measured amorphous metals it was 3% high on average, and its root-mean-square error in a change was 9%.", "g_per_cm3": 5.89}, "resistivity": {"method": "Calculated by the Kubo–Greenwood formula, in r²SCAN without spin, by our plane-wave PAW DFT code, at 500 eV on a shifted 3×3×3 mesh. The formula's delta function is broadened to a half-width of 0.1 eV at 1/e of its height. The conductivity is averaged over the axes. The structure is VASP's relaxed one, with no thermal motion, so the temperature enters only by the Fermi function. Spin–orbit coupling, localisation beyond the cell, and a real sample's impurities, voids and surfaces are left out.", "known_error": "It narrowly missed our bar on 93 measured amorphous metals with under 40% of Mn, Fe and Co. It was about 10% low on average, and the root-mean-square error of the logarithm was 26% (32% among films), against 53% for one constant. By a split made afterwards, the 71 that are based on transition metals give 21% against 28%, with 83% of clearly different pairs in the right order, where our bar is 85%. All ten that measure over 300 µΩ cm came out at 0.4 to 0.7 of that. Only one of the 93 held nitrogen, and none was a boride or phosphide of an early transition metal.", "at_300_k_microohm_cm": 232.0, "at_other_broadenings_microohm_cm": {"0.05 eV": 237.0, "0.2 eV": 261.0, "0.4 eV": 265.0}, "notes_on_the_results": {"cautions": ["The ten checked alloys that were calculated at over 200 µΩ cm came out at 0.5 to 1.4 of their measured values, and mostly too low."]}}, "density_of_states": {"method": "Our sums over the same levels, in r²SCAN without spin, by our plane-wave PAW DFT code, each broadened by exp(−x²/s²) with s = 0.15 eV, and counting both spins.", "known_error": "It wasn't checked against measurements. A measured Sommerfeld coefficient is larger than the bare one, by the electrons' coupling to vibrations and spins.", "at_the_fermi_level_per_ev_and_atom": 0.28}, "run_times": ["r²SCAN ground state and Kubo–Greenwood sums in our DFT code (100 atoms): 202 s on 16 vCPUs (AMD EPYC)."]}